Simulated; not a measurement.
{"formula": "Y2CoAlO6", "space_group": "P2_1/c", "property": "band gap", "method": {"name": "HSE06, without phonons or spin–orbit coupling, but for the values that name the coupling", "program": "dft", "known_error": "In our tests on eight compounds of Cr, Fe, Co or Ni without moments, HSE06's gap was always wider than the measured one, by 0.5 to 2.3 eV, about as much as it lay above plain r²SCAN's."}, "notes": ["If this gap lies between the filled and the empty d levels of Co, HSE06 may overstate it, since in pyrite it sets such levels over 1 eV farther apart than GW does (Zhang and Jiang, 2021, Front. Chem. 9, 747972).", "Coordinates of k are in the reciprocal axes of the conventional cell."], "values": {"band_gap_eV": 4.22, "gap_type": "direct", "valence_top_at": "zone-boundary point k = (0.5, 0.5, −0.5)", "conduction_bottom_at": "zone-boundary point k = (0.5, 0.5, −0.5)", "least_direct_gap_eV": 4.22, "band_gap_with_spin_orbit_eV": 4.2}, "structure": {"cell": {"a": 5.173, "b": 5.351, "c": 8.988, "beta": 124.89}, "sites": [["Y", "4e", 0.236, 0.059, 0.7498], ["Co", "2a", 0, 0, 0], ["Al", "2d", 0.5, 0, 0.5], ["O", "4e", 0.1582, 0.2026, 0.4543], ["O", "4e", 0.253, 0.7064, 0.4536], ["O", "4e", 0.3404, 0.0229, 0.2521]], "relaxed_in": "r²SCAN+U (U = 2.3 eV on Co)", "starting_structure": "a calculated one from the Alexandria database"}, "ground_state": {"method": "r²SCAN+U", "program": "dft", "energy_above_hull_meV_per_atom": 8, "band_gap_eV": 2.87, "magnetic_order": "none"}, "notes_on_the_results": {"notes": ["The gap with spin–orbit coupling is HSE06's, less the 0.02 eV that the coupling takes from the gap in r²SCAN on this structure."]}, "run_times": {"this_property": ["HSE06 single point with band energies (20 atoms, 54 k-points, bands at 6 k-points): 26 s on 16 vCPUs (AMD EPYC).", "r²SCAN single point (20 atoms, 54 k-points): 12 s on 4 vCPUs (AMD EPYC).", "r²SCAN single point (20 atoms, 200 k-points): 10 s on 16 vCPUs (AMD EPYC).", "r²SCAN single point with band energies (20 atoms, 54 k-points, bands at 103 k-points): 8 s on 16 vCPUs (AMD EPYC).", "r²SCAN single point with band energies, 2 runs (20 atoms, 54 k-points): 12 s (bands at 10 k-points) and 14 s (bands at 25 k-points) on 4 vCPUs (AMD EPYC).", "r²SCAN+SOC single point with band energies (20 atoms, 54 k-points, with a search for the band edges over many further k-points): 17 s on 16 vCPUs (AMD EPYC).", "Together these used 19 vCPU-minutes.", "Of these, the runs added for a hybrid functional (methods run: HSE06) used 6.9 vCPU-minutes.", "Of these, the runs added for a study of the band edges with spin–orbit coupling (methods run: r²SCAN, r²SCAN+SOC) used 12 vCPU-minutes.", "A calculation may also rest on runs that weren't added for it."]}}